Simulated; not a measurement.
{"formula": "RbMnBr3", "space_group": "P6_3/mmc", "property": "band gap", "method": {"name": "HSE06, without phonons or spin–orbit coupling", "program": "dft", "known_error": "We have no test on such salts of divalent manganese, and in our tests on ten ionic halides without moments, to which it gave 4 to 6 eV, HSE06 was 1.1 to 2.6 eV narrower than the measured band gap."}, "notes": ["Whether the gap is direct is judged in the zone of the magnetic cell, which is twice as large as the crystal's primitive cell and folds its bands.", "Excitations within a partly filled d shell can absorb light far below this gap.", "The remaining notes are on the crystal's structure and ground state.", "r²SCAN+U+rVV10 can choose the wrong magnetic order, or give one to a crystal that really has none."], "values": {"band_gap_eV": 4.63, "gap_type": "direct", "least_direct_gap_eV": 4.63, "sizes_of_the_largest_moments_within_atomic_spheres_μB": {"Mn": 4.53}}, "measured": ["Measured: ordered moment 3.6 μB (CsNiCl3 type, for Mn, extrapolated to 0 K, neutron diffraction)."], "structure": {"cell": {"a": 7.427, "c": 6.399}, "sites": [["Rb", "2c", "1/3", "2/3", 0.25], ["Mn", "2a", 0, 0, 0], ["Br", "6h", 0.8331, 0.6662, 0.25]], "relaxed_in": "r²SCAN+U+rVV10 (U = 1.7 eV on Mn)", "starting_structure": "a calculated one from the Materials Project"}, "ground_state": {"method": "r²SCAN+U+rVV10", "program": "dft", "energy_above_hull_meV_per_atom": 0, "band_gap_eV": 3.98, "magnetic_order": "antiferromagnetic"}, "run_times": {"this_property": ["HSE06 single point with band energies (20 atoms, 8 k-points, bands at 6 k-points, spin-polarised): 55 s on 16 vCPUs (Intel Xeon)."]}}